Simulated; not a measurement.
{"formula": "Al2VO5", "space_group": "Cmcm", "property": "magnetic ground state among collinear orders", "method": {"name": "r²SCAN+U (U = 1 eV on V)", "program": "dft", "known_error": "On oxides and halides with a U in our tests, it told rightly whether a magnet has a net moment or is an antiferromagnet in 158 of 184, missed measured ordered moments by 0.3 μB on average, and gave an order to 10 of 11 that really have none."}, "notes": ["The moments are spins alone, and a site's is that within a sphere whose radius is about 0.4 of its atom's shortest bond.", "A label such as O1 counts that element's sites, in the structure's order.", "A U can give moments to a compound with one d electron that really has none, as it does the metal SrVO₃, and VO₂, whose ions really pair."], "caution": "Some of these results are doubtful; see the notes after them.", "values": {"magnetic_order": "ferromagnetic", "kind_of_order_is_decided_in_this_method": false, "net_moment_μB_per_formula_unit": 1.0, "magnetisation_T": 0.15, "site_moments_μB": {"V": 0.79, "O1": -0.04}, "list_of_orders": [{"order": "parallel spins", "energy_meV_per_magnetic_atom": 0}, {"order": "spins opposed in none of the V–V pairs at 3.55 Å, none at 4.99 Å and half at 5.34 Å", "energy_meV_per_magnetic_atom": 0.3}, {"order": "spins opposed in none of the V–V pairs at 3.55 Å, all at 4.99 Å and all at 5.34 Å", "energy_meV_per_magnetic_atom": 0.6}, {"order": "spins opposed in none of the V–V pairs at 3.55 Å, none at 4.99 Å and all at 5.34 Å", "energy_meV_per_magnetic_atom": 0.7}, {"order": "spins opposed in all of the V–V pairs at 3.55 Å, half at 4.99 Å and half at 5.34 Å", "energy_meV_per_magnetic_atom": 6.4}]}, "structure": {"cell": {"a": 3.546, "b": 9.328, "c": 9.71}, "sites": [["Al", "8f", 0, 0.1411, 0.0552], ["V", "4c", 0, 0.8209, 0.25], ["O", "4c", 0, 0.2468, 0.25], ["O", "8f", 0, 0.0451, 0.6158], ["O", "8f", 0, 0.3122, 0.569]], "relaxed_in": "r²SCAN+U (U = 1 eV on V)", "starting_structure": "a calculated one from the Alexandria database"}, "ground_state": {"method": "r²SCAN+U", "program": "dft", "energy_above_hull_meV_per_atom": 38}, "notes_on_the_results": {"notes": ["By their coarse meshes of k-points, the list's energies can be several meV off.", "The magnetic order is undecided, since the lowest states are too close to rank with confidence. One of them has opposed spins and no net moment, and the values are for another.", "This is the lowest state found from 12 collinear starts. The list's distances and energies, per V, are from rougher runs with fewer k-points, on the structure relaxed from parallel spins. With the full k-points, and relaxed only where that promised a gain, the best other state lies 0.4 meV per V higher. The gap depends on the order: in r²SCAN+U and on the same k-points, another state, with opposed spins and no net moment, has a gap that is 0.11 eV wider. In the rougher runs, an opposed order at +0.6 meV per V has a gap in r²SCAN+U that is 0.24 eV wider than parallel spins'. The list leaves out further states, from +0.8 up.", "The electrons with a U may settle in several states, and this is the lowest that a search found in this cell. The orbitals with a U have less symmetry than the starting structure, and the atoms were free to follow."]}}